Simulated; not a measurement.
{"formula": "SrGeP", "space_group": "P4/nmm", "property": "orbital make-up of the electronic states", "method": {"name": "r²SCAN+rVV10, with Löwdin's projections of the states", "program": "our DFT code", "known_error": "In our tests on 61 crystals, our DFT code and VASP agreed within 0.05 eV on a centre and 1 point on a share nine times in ten, but another choice of orbitals often changes a share by 10 to 60% of itself, and typically moves a centre by 0.1 eV, or by 0.3 for an early metal's d and 0.7 for a metal's p."}, "notes": ["Our DFT code projects the states on free atoms' orbitals, made orthogonal by Löwdin's method, and our own script averages over energy, so counts and shares are approximate.", "A shell's centre is the mean energy of the middle 80% of its filled states, over all its element's atoms, and its marks are the means around their 10% and 90% points. Its count includes its share of the bonds, so a formally empty shell has one too.", "Energies are from the Fermi level, and states are counted down to −17 eV. A shell may have gaps between its marks, so its centre is a mean and needn't be a level. Weight in a distant band can pull a mark far out, and the centre too.", "Densities of states are of both spins, and are converged to about 5%, except beside narrow peaks and in dips. Those at the Fermi level are averaged over about 0.1 eV, so beside a steep edge they take in its tail.", "The rest of the states lies in shells that aren't named, such as most elements' outer s, or in no orbital, as between the atoms. Most metals' empty p shells aren't projected on, so their neighbours' counts and shares take in part of that weight.", "The empty d shell of Sr is projected on for the shares, and not for the counts.", "The d shell of Sr is wide enough to take in part of the neighbours' states, so its weight at the Fermi level can be too high."], "structure": {"origin_choice": 2, "cell": {"a": 4.293, "c": 8.438}, "sites": [["Sr", "2c", 0.25, 0.25, 0.1846], ["Ge", "2c", 0.25, 0.25, 0.5548], ["P", "2c", 0.25, 0.25, 0.8198]], "relaxed_in": "r²SCAN+rVV10", "starting_structure": "a calculated one from the Alexandria database"}, "values": {"filled_shells": {"Ge 4s": {"electrons_per_atom": 1.6, "centre_eV": -8.19, "lower_mark_eV": -11.3, "upper_mark_eV": -3.5}, "Ge 4p": {"electrons_per_atom": 2.6, "centre_eV": null, "lower_mark_eV": null, "upper_mark_eV": -0.9}, "P 3p": {"electrons_per_atom": 4.4, "centre_eV": -2.32, "lower_mark_eV": -4.7, "upper_mark_eV": -1.0}}, "states_at_the_fermi_level_per_eV_per_atom": 0.3, "mean_states_per_eV_per_atom_in_ranges_from_the_fermi_level": {"−1.5 to 0 eV": 0.28, "−0.3 to 0 eV": 0.3, "0 to 0.3 eV": 0.31, "0 to 1.5 eV": 0.23}, "shares_at_the_fermi_level_percent": {"Ge 4p": 41, "P 3p": 34, "Sr 4d": 16, "Ge 4s": 5, "the rest": 4}, "states_at_the_fermi_level_per_eV_per_atom_of_its_element": {"Sr 4d": 0.14, "Ge 4s": 0.049, "Ge 4p": 0.38, "P 3p": 0.31}}, "ground_state": {"method": "r²SCAN+rVV10", "program": "our DFT code", "energy_above_hull_meV_per_atom": 99, "magnetic_order": "none"}, "notes_on_the_results": {"notes": ["Part of Ge 4p lies far down, among the s bands, which pull its lower mark down to −8.5 eV, and can pull its centre too, which comes out at −3.10 eV, so neither is given as a value.", "Within 1.5 eV of the Fermi level the density of states, per eV and atom and averaged over about 0.1 eV, is highest (0.36) at the lower end of that range. Within 1.5 eV of the Fermi level it is lowest (0.17) at +1.30 eV."]}, "run_times": {"this_property": ["Our DFT code, r²SCAN+rVV10 single point with density of states, 2 runs (6 atoms, 320 k-points, 1,800-point k-mesh for the density of states): 10 to 11 s each on 16 vCPUs (AMD EPYC).", "Of these, the runs added for the analysis of the shells (methods run: r²SCAN+rVV10) used 2.7 vCPU-minutes.", "Of these, the runs added for the analysis of the Fermi level (methods run: r²SCAN+rVV10) used 2.9 vCPU-minutes.", "A calculation may also rest on runs that weren't added for it."]}}